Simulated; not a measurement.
{"formula": "EuCdPb", "space_group": "P6_3mc", "property": "dilute substitutional solute", "of": {"solute": "Si"}, "method": {"name": "r²SCAN supercell, relaxed in a fixed cell and corrected for its strain", "program": "dft", "known_error": "In pure non-magnetic metals, plain r²SCAN missed 22 measured heats of solution by 0.13 eV on average and up to 0.5, 32 changes of volume by 0.6 Å³ and up to 3.8, with transition metals' the worst, and 18 bindings with a vacancy by 0.07 eV and up to 0.2, and all three heats at saturation were 0.3 to 0.7 eV too high; no compound was checked; no magnet was checked in this functional."}, "notes": ["One atom of Si took the place of one of Pb or Cd or Eu in a ferromagnetic supercell of 48 atoms that repeats every 10.0 Å, and the atoms were relaxed in the fixed cell. Each of three unlike sites was calculated.", "The values leave out spin–orbit coupling.", "The remaining notes are on the crystal's structure and ground state.", "r²SCAN puts Eu's filled 4f levels too high, which narrows the gap of a compound of divalent Eu or closes it, and its volume can be 5% too small.", "r²SCAN can choose the wrong magnetic order in a metal."], "caution": "The crystal's structure or ground state is in some doubt; see the notes after the results.", "structure": {"cell": {"a": 5.025, "c": 7.967}, "sites": [["Eu", "2a", 0, 0, 0], ["Cd", "2b", "1/3", "2/3", 0.2009], ["Pb", "2b", "1/3", "2/3", 0.7917]], "relaxed_in": "r²SCAN", "starting_structure": "a calculated one from the Materials Project"}, "values": {"replaces": "Pb", "heat_of_solution_from_its_element_eV": -0.19, "chemical_potential_of_the_replaced_atom_for_that_heat_from_its_element_eV": -0.78, "heat_of_solution_at_saturation_eV": 0.38, "change_of_volume_Å3_per_solute_atom": -16.7}, "ground_state": {"method": "r²SCAN", "program": "dft", "energy_above_hull_meV_per_atom": 0, "magnetic_order": "ferromagnetic", "kind_of_order_is_decided_in_this_method": false}, "notes_on_the_results": {"notes": ["Its heat of solution on Pb is −0.19 eV, counted from Si (space group Fd-3m), so dissolving it gives off heat. That is for the growth of the host that favours the solute most, with a chemical potential, counted from the element at 0 K, of −0.78 eV for Pb, in equilibrium with solid EuCd₂ from the Materials Project and solid Eu₂CdPb from the Materials Project. The heat would be 1.11 eV on Cd and 2.22 eV on Eu, in the growth that favours each. So those differences needn't be site preferences. The Si prefers the site of Pb to that of Cd by 1.39 eV where the host is grown poorest in Pb, the site of Pb to that of Cd by 0.81 eV where it is poorest in Cd, and the site of Pb to that of Cd by 0.92 eV where it is poorest in Eu. At saturation the heat on Pb is 0.38 eV, with chemical potentials, counted from the elements at 0 K, of −0.30 eV for Si and −0.50 eV for Pb, in equilibrium with solid EuCdSi (structure by analogy). That heat depends on how stable solid EuCdSi really is, for which only a predicted structure was used. The higher the heat at saturation, the less dissolves.", "With the Si on Pb, relaxing moves the nearest atoms: 4 Cd by 0.02 to 0.18 Å inwards; 3 Eu by 0.11 Å inwards. The Si ends 0.05 Å off the site, and as nearest neighbours has 4 Cd at 2.83 to 3.19 Å and 3 Eu at 3.21 Å. By the cell's stress and the host's bulk modulus, each atom of Si would shrink the crystal by 16.7 Å³, or 58% of a mean atom's volume. For the fixed cell's strain, 0.02 eV has been taken off its energy there. The Si has next to no moment. It leaves the crystal's net moment as it is.", "On Cd the Si would change the volume by −4.5 Å³, has a moment of 0.11 μB along the host's, and has 4 Pb at 2.95 to 3.91 Å and 6 Eu at 3.19 to 3.58 Å. On Eu it would change the volume by −5.9 Å³, ends 0.59 Å off the site, has a moment of 0.10 μB along the host's, and has 3 Pb at 3.01 Å, 1 Eu at 3.29 Å and 6 Cd at 3.38 to 3.45 Å.", "No site between the atoms was calculated. Each cell was relaxed again after the Si had been pushed 0.3 Å off its place, so that no symmetry could hold it. That gained no more than 0.02 eV. A lower form may still have been missed. Zero-point motion and the entropy of vibrations are left out.", "The remaining notes are on the crystal's structure and ground state.", "Learned potentials relaxed some other structures of this formula and put them higher, and DFT didn't calculate them, so one may still be lower.", "The magnetic order is undecided, since the lowest states are too close to rank with confidence.", "Spin–orbit coupling takes the ground state's density of states at the Fermi level from 0.13 to 0.20 per eV per atom."]}, "run_times": {"this_property": ["Choice of a supercell: 3 s on 16 vCPUs (AMD EPYC).", "r²SCAN single point, 3 runs (6 atoms, 1,152 k-points, spin-polarised): 56 to 67 s each on 4 vCPUs (Intel Xeon), summing to 3.0 min.", "r²SCAN single point, 3 runs (48 atoms, 144 k-points, spin-polarised): 4.1 to 8.9 min each on 16 vCPUs, summing to 21 min.", "r²SCAN relaxation in a fixed cell, 9 runs (48 atoms, 18 k-points, spin-polarised): from 1.7 min to 3.6 min (both of those: 4 steps) on 16 vCPUs, summing to 25 min.", "Together these used 13 vCPU-hours.", "Its runs, timed or not, include those on the perfect crystal, but not any shared ones behind its elements' energies and its competing phases."]}}